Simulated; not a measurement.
{"formula": "RbAg2IrCl6", "space_group": "R-3", "property": "spin–orbit splittings at the band edges", "method": {"name": "r²SCAN with spin–orbit coupling", "program": "dft", "known_error": "In our tests on 11 semiconductors with no atom heavier than tellurium, r²SCAN's split-off energies were typically 5% under the measured ones (in Carrier and Wei, arXiv:cond-mat/0403409), while its gaps are usually too narrow, and its spin splittings have had only one test against measurement (Sakano et al., arXiv:1205.3005)."}, "notes": ["The bands, and so the gap, were made self-consistent with spin–orbit coupling, with no atom moved.", "The crystal has an inversion, which with time reversal keeps every level twofold, so no band's spins are split.", "Coordinates of k are in the reciprocal axes of the conventional cell.", "The remaining notes are on the crystal's structure and ground state.", "r²SCAN+rVV10 puts Cu's and Ag's filled d levels too high, so such a compound's gap is typically 1 to 2 eV too narrow, and can close."], "structure": {"cell": {"a": 6.661, "c": 21.609}, "sites": [["Rb", "3a", 0, 0, 0], ["Ag", "6c", 0, 0, 0.1753], ["Ir", "3b", 0, 0, 0.5], ["Cl", "18f", 0.0041, 0.2897, 0.563]], "relaxed_in": "r²SCAN+rVV10", "starting_structure": "a calculated one from the Alexandria database"}, "values": {"r²SCAN_gap_without_the_coupling_eV": 2.48, "r²SCAN_gap_with_the_coupling_eV": 2.4, "valence_top_at": "zone-boundary point k = (0.5, 0, 0.5)", "conduction_bottom_at": "zone-boundary point k = (0, 0.5, 1)", "valence_spin_splitting_meV": 0, "valence_spin_splitting_coefficient_α_eV_Å": 0, "conduction_spin_splitting_meV": 0, "conduction_spin_splitting_coefficient_α_eV_Å": 0}, "ground_state": {"method": "r²SCAN+rVV10", "program": "dft", "energy_above_hull_meV_per_atom": 37, "magnetic_order": "none"}, "notes_on_the_results": {"notes": ["Without the coupling, neither edge is a threefold level that lies clear of the other bands, so no split-off energy is given."]}, "run_times": {"this_property": ["r²SCAN single point, 2 runs (10 atoms): 4 s (50 k-points) and 8 s (196 k-points) on 4 vCPUs (AMD EPYC).", "r²SCAN single point with band energies, 2 runs (10 atoms, 50 k-points): 6 s (bands at 19 k-points) and 8 s (bands at 38 k-points) on 4 vCPUs (AMD EPYC).", "r²SCAN+SOC single point with band energies (10 atoms, 50 k-points, with a search for the band edges over many further k-points): 18 s on 16 vCPUs (Intel Xeon).", "Together these used 6.5 vCPU-minutes."]}}